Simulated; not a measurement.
{"formula": "K2MgH4", "space_group": "I4/mmm", "property": "point defect", "of": {"defect": "K on Mg's site"}, "method": {"name": "HSE06 supercell at one k-point, with the atoms held where r²SCAN left them after a search in PBEsol, and corrected for its size", "program": "VASP 6.6.1, with our DFT code for the band gap and the permittivities, and pydefect 0.10.1 for the correction"}, "notes": ["Charges from +1 to −1 were calculated, in a supercell of 63 atoms whose images lie 10.9 Å apart. There, at one mean-value k-point, away from Γ, VASP relaxed ten defect structures with PBEsol, and then, with r²SCAN, the best at each charge that the defect held. A relaxation stops, often at its first step in the second functional, once it is predicted to gain under 4 meV more in the first or 8 meV in the second, and that gain is counted. One that runs out of steps may have up to 50 meV left. The size correction (after Kumagai and Oba) uses a static permittivity of 6.4 to 7.6 by axis.", "This K has no valence electron left to give once the defect's charge is −1, so at +1 the further holes are on the host's atoms. Only the nearest neighbours are listed, so longer bonds may be left out.", "The remaining notes are on the crystal's structure and ground state.", "The gap in r²SCAN is typically 20 to 30% too narrow, by our tests."], "caution": "Some of these results are doubtful; see the notes after them.", "structure": {"cell": {"a": 4.009, "c": 13.529}, "sites": [["K", "4e", 0, 0, 0.3558], ["Mg", "2a", 0, 0, 0], ["H", "4c", 0, 0.5, 0], ["H", "4e", 0, 0, 0.1479]], "relaxed_in": "r²SCAN", "starting_structure": "a measured one, of the deuterated compound, from the Crystallography Open Database"}, "values": {"host_band_gap_eV": 4.51, "stable_charges": null, "transition_levels": [{"charges": "+1/-1", "above_valence_band_eV": null, "below_conduction_band_eV": null}]}, "ground_state": {"method": "r²SCAN", "program": "our DFT code", "energy_above_hull_meV_per_atom": 0, "magnetic_order": "none"}, "notes_on_the_results": {"notes": ["VASP then ran HSE06 on two of the defect's structures and on the perfect cell, with the atoms held. Those are the states that were stable in r²SCAN or might become so, and the hybrid hasn't tested any other charge. The valence-band top is the perfect cell's highest level, moved by r²SCAN's step from its k-point to the true top, and the gap of 4.5 eV is HSE06's by our DFT code.", "As the Fermi level rises through the gap, the defect's charge seems to go from +1 to −1. (+1/−1) isn't settled: at a charge of 0, the search for a trapped hole found only one that has at most a quarter of its orbital on any one atom, and whose depth this method can't give. Such a carrier can still be a small polaron that one atom shares with its neighbours. By r²SCAN or r²SCAN+rVV10, with the self-interaction taken out, most that we examined had over two thirds of their orbital on seven atoms. Whatever that state's energy, the charges +1 and −1 cross 1.95 eV above the valence-band top and 2.57 eV below the conduction-band bottom, so the acceptor level is at least that deep. The charge of +1 may not be stable at all, since the state at a charge of 0 may lie lower.", "Counting from the valence-band top, the study from r²SCAN's energies, in the same gap, has (+1/−1) unsettled at 1.84 eV.", "At a charge of −1, it has 6 H at 2.31 to 2.48 Å, where Mg had 6 H at 2.00 Å. At a charge of +1, it has 6 H at 2.40 to 2.49 Å, where Mg had 6 H at 2.00 Å, and lies 0.3 Å off the site, and 2 H atoms have moved 1.6 to 1.7 Å off their sites, and two H have formed a bond of 0.77 Å.", "HSE06 often makes so wide a gap too narrow, by a few tenths of an eV or, in the widest, by over 2 eV, so levels may lie further from one edge or both than is given, and one just inside the true gap may be missed."], "on_the_method": {"known_error": "This sort of defect wasn't checked systematically, but donors' levels deeper than 0.1 eV were 0.3 eV from measured ones on average, and anion vacancies' 0.5 eV."}}, "run_times": {"this_property": ["Our DFT code, r²SCAN single point (7 atoms, 100 k-points): 4 s on 4 vCPUs (AMD EPYC).", "Our DFT code, HSE06 single point with band energies (7 atoms, 75 k-points, bands at 5 k-points): 17 s on 16 vCPUs (AMD EPYC).", "Our DFT code, r²SCAN single point with band energies (7 atoms, 147 k-points, bands at 4 k-points): 4 s on 4 vCPUs (AMD EPYC).", "Our DFT code, r²SCAN DFPT Γ-point phonons, permittivity and Born charges with their ground state (7 atoms, 100 k-points, further k-points of its own for the field's response): 17 s on 4 vCPUs (AMD EPYC).", "pydefect, finite-size charge corrections, 27 runs: 2 to 4 s each on 4 vCPUs, summing to 66 s.", "Its runs, timed or not, include those on the perfect crystal, and the semilocal search for the defect's structures."]}}